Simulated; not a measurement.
{"formula": "TaW", "space_group": "Imma", "property": "orbital make-up of the electronic states", "method": {"name": "r²SCAN, with Löwdin's projections of the states", "program": "our DFT code", "known_error": "In our tests on 61 crystals, our DFT code and VASP agreed within 0.05 eV on a centre and 1 point on a share nine times in ten, but another choice of orbitals often changes a share by 10 to 60% of itself, and typically moves a centre by 0.1 eV, or by 0.3 for an early metal's d and 0.7 for a metal's p."}, "notes": ["Our DFT code projects the states on free atoms' orbitals, made orthogonal by Löwdin's method, and our own script averages over energy, so counts and shares are approximate.", "A shell's centre is the mean energy of the middle 80% of its filled states, over all its element's atoms, and its marks are the means around their 10% and 90% points. Its count includes its share of the bonds, so a formally empty shell has one too.", "Energies are from the Fermi level, and states are counted down to −17 eV. A shell may have gaps between its marks, so its centre is a mean and needn't be a level. Weight in a distant band can pull a mark far out, and the centre too.", "Densities of states are of both spins, and are converged to about 5%, except beside narrow peaks and in dips. Those at the Fermi level are averaged over about 0.1 eV, so beside a steep edge they take in its tail.", "The rest of the states lies in shells that aren't named, such as most elements' outer s, or in no orbital, as between the atoms. Most metals' empty p shells aren't projected on, so their neighbours' counts and shares take in part of that weight.", "These states are calculated without spin–orbit coupling, which would split Ta 5d and W 5d."], "values": {"filled_shells": {"Ta 5d": {"electrons_per_atom": 4.0, "centre_eV": -2.18, "lower_mark_eV": -4.4, "upper_mark_eV": -0.5}, "W 5d": {"electrons_per_atom": 5.0, "centre_eV": -2.2, "lower_mark_eV": -4.3, "upper_mark_eV": -0.6}}, "states_at_the_fermi_level_per_eV_per_atom": 0.68, "mean_states_per_eV_per_atom_in_ranges_from_the_fermi_level": {"−1.5 to 0 eV": 1.19, "−0.3 to 0 eV": 0.8, "0 to 0.3 eV": 0.53, "0 to 1.5 eV": 0.39}, "shares_at_the_fermi_level_percent": {"Ta 5d": 48, "W 5d": 35, "the rest": 17}, "states_at_the_fermi_level_per_eV_per_atom_of_its_element": {"Ta 5d": 0.65, "W 5d": 0.47}}, "structure": {"cell": {"a": 3.219, "b": 4.527, "c": 9.244}, "sites": [["Ta", "4e", 0, 0.25, 0.12], ["W", "4e", 0, 0.25, 0.6306]], "relaxed_in": "r²SCAN", "starting_structure": "a calculated one from the Open Quantum Materials Database"}, "ground_state": {"method": "r²SCAN", "program": "our DFT code", "energy_above_hull_meV_per_atom": 0, "magnetic_order": "none"}, "notes_on_the_results": {"notes": ["Within 1.5 eV of the Fermi level the density of states, per eV and atom and averaged over about 0.1 eV, is highest (1.71) at −1.00 eV. It stays above half of that from −2.48 to −0.33 eV. Within 1.5 eV of the Fermi level it is lowest (0.31) at +0.90 eV."]}, "run_times": {"this_property": ["Our DFT code, r²SCAN single point with density of states (4 atoms, 12×12×12 k-mesh, 22×22×22 k-mesh for the density of states): 10 s on 16 vCPUs (AMD EPYC)."]}}